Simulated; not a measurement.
{"formula": "Mg4Ni2Sn5", "space_group": "P2/m", "property": "relaxed structure and formation energy", "method": {"name": "r²SCAN", "program": "dft", "known_error": "On alloys and other crystals with few anions or none in our tests, it missed measured formation enthalpies by 0.05 eV per atom and volumes by 1.5% on average. Its competing phases and elements may have used any of our builds. Put on one zero, their energies agreed within 0.13 meV per atom in nine of ten, but about one magnetic run in fifty ended in another state."}, "notes": ["A learned potential took the relaxation's first steps, and DFT finished it. No distortion of lower symmetry was looked for, except any that an order of spins or orbitals brings, so the crystal may be unstable against one.", "The values with spin–orbit coupling rest on a further run, with no atom moved. All the others leave it out.", "The hull is built from a list of measured and predicted phases of these elements, in the same method. Most of those were relaxed by a learned potential and then loosely by DFT, which in a few left the potential's cell as it was.", "In our tests the cohesive energies of 22 transition metals missed by 0.4 eV per atom on average, and a compound carries its elements' errors in proportion.", "The states at the Fermi level are averaged over about 0.1 eV.", "A label such as Mg1 counts that element's sites, in the structure's order.", "The formation energy is relative to hcp Mg, ferromagnetic fcc Ni and grey Sn.", "Our list of phases has no other structure of this formula, so none was compared.", "r²SCAN puts grey tin, the reference for Sn, about 0.1 eV per atom too far below white tin, the metal (against the real difference in Mehl et al., arXiv:2010.07168). So a metal's formation energy can be about 0.1 eV too high for each Sn atom, as our fit to measured intermetallics also finds, with a wide scatter. That changes its energy above the hull only where elemental Sn is a competing phase."], "values": {"formation_energy_eV_per_atom": -0.082, "energy_above_hull_meV_per_atom": 139, "cohesive_energy_eV_per_atom": 3.03, "band_gap_eV": 0.0, "states_at_fermi_level_per_eV_per_atom": 0.34, "unenhanced_sommerfeld_coefficient_mJ_per_K2_per_mol_of_atoms": 0.79, "density_g_per_cm3": 5.87, "volume_Å3_per_atom": 20.8, "magnetic_order": "none", "formation_energy_with_spin_orbit_eV_per_atom": -0.081, "band_gap_with_spin_orbit_eV": 0.0, "states_at_fermi_level_with_spin_orbit_per_eV_per_atom": 0.34, "dimensions_of_bonding": 3, "is_polar": false, "nearest_neighbours_Å": {"Ni–Sn": 2.61, "Mg–Ni": 2.64, "Sn–Sn": 3.07}, "neighbours": {"Mg1": "2 Ni at 2.67 Å (78° apart), 8 Sn at 2.99 to 3.24 Å and 2 Mg at 3.35 Å", "Mg2": "4 Ni (2 at 2.64 and 2 at 2.66 Å), 3 Mg (1 at 3.09 and 2 at 3.35 Å) and 6 Sn (2 at 3.14, 2 at 3.16 and 2 at 3.44 Å)", "Ni": "2 Sn at 2.61 and 2.66 Å, 6 Mg (2 at 2.64, 2 at 2.66 and 2 at 2.67 Å) and 1 Ni at 2.69 Å", "Sn1": "6 Sn (2 at 3.08, 2 at 3.15 and 2 at 3.35 Å) and 4 Mg at 3.12 Å", "Sn2": "1 Ni at 2.66 Å, 6 Mg (2 at 3.04, 2 at 3.16 and 2 at 3.44 Å) and 4 Sn (1 at 3.07, 1 at 3.15 and 2 at 3.35 Å)", "Sn3": "1 Ni at 2.61 Å, 6 Mg (2 at 2.99, 2 at 3.14 and 2 at 3.24 Å) and 4 Sn (1 at 3.08, 1 at 3.27 and 2 at 3.35 Å)"}, "lowest_mixture_of_other_formulas": [{"formula": "MgNiSn", "space_group": "Pnma", "share_of_atoms": 0.545, "formation_energy_eV_per_atom": -0.274, "structure_is_from": "Alexandria"}, {"formula": "Mg2Sn", "space_group": "Fm-3m", "share_of_atoms": 0.273, "formation_energy_eV_per_atom": -0.26, "structure_is_from": "the Materials Project"}, {"formula": "Sn", "share_of_atoms": 0.182}], "energy_above_that_mixture_meV_per_atom": 139}, "structure": {"cell": {"a": 7.497, "b": 3.353, "c": 9.109, "beta": 92.2}, "sites": [["Mg", "2m", 0.3056, 0, 0.1532], ["Mg", "2m", 0.313, 0, 0.5657], ["Ni", "2n", 0.4222, 0.5, 0.3644], ["Sn", "1b", 0, 0.5, 0], ["Sn", "2n", 0.0677, 0.5, 0.3432], ["Sn", "2n", 0.364, 0.5, 0.8551]], "relaxed_in": "r²SCAN", "before_relaxation": {"source": "a calculated one from the Alexandria database", "space_group": "P2/m", "cell": {"a": 7.514, "b": 3.372, "c": 9.27, "beta": 93.07}, "sites": [["Mg", "2m", 0.3051, 0, 0.1555], ["Mg", "2m", 0.3101, 0, 0.5637], ["Ni", "2n", 0.4225, 0.5, 0.3654], ["Sn", "1b", 0, 0.5, 0], ["Sn", "2n", 0.0596, 0.5, 0.3411], ["Sn", "2n", 0.3616, 0.5, 0.8543]]}}, "notes_on_the_results": {"notes": ["No lower state came from starting with parallel or opposed spins."]}, "run_times": {"relaxation_and_ground_state": ["The learned potential PET-OMat, first guess at the structure, which DFT may not use (11 atoms): 12 s on 4 vCPUs (Intel Xeon).", "r²SCAN single point, 5 runs (11 atoms): from 8 s (144 k-points, light settings) to 15 s (48 k-points, spin-polarised) on 4 vCPUs (AMD EPYC), summing to 62 s.", "r²SCAN single point, 9 runs: from 8 s (11 atoms, 144 k-points, spin-polarised, light settings) to 14 s (22 atoms, 72 k-points, spin-polarised, light settings) on 16 vCPUs, summing to 1.8 min.", "r²SCAN relaxation, 2 runs (11 atoms): 12 s (168 k-points, 6 steps) and 24 s (400 k-points, 7 steps) on 16 vCPUs (AMD EPYC).", "r²SCAN single point with band energies (11 atoms, 192 k-points, bands at 289 k-points): 13 s on 16 vCPUs (AMD EPYC).", "r²SCAN single point with density of states (11 atoms, 108 k-points, 864-point k-mesh for the density of states): 14 s on 16 vCPUs (AMD EPYC).", "r²SCAN+SOC single point with density of states (11 atoms, 108 k-points, 864-point k-mesh for the density of states): 48 s on 16 vCPUs (AMD EPYC).", "Together these used 63 vCPU-minutes."]}}